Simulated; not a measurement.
{"material": "amorphous Zr₉₁Ta₉ oxide", "nominal_atomic_percent": {"O": 67.16, "Ta": 2.96, "Zr": 29.89}, "how_its_cells_were_made": "The learned potential PET-MAD-S 1.6 cooled 6 melts of about 99 atoms (starting temperature 3400 to 3800 K) at 75 to 750 K/ps, with its pressure corrected to DFT's, to 45% of their starting temperature, and then to 300 K in a few ps. VASP, in r²SCAN+rVV10 without spin, then relaxed each glass's atoms and volume at 0 K. Springs kept the hot anions from pairing. So fast a quench leaves more disorder than a real glass has, and the composition may really crystallise or unmix.", "cell": "Number 3 of 6. One cell's values scatter about the glass's.", "atoms_in_the_cell": {"O": 65, "Ta": 2, "Zr": 30}, "structure": {"method": "A learned potential's quench, last relaxed in r²SCAN+rVV10 by our DFT code.", "cubic_cell_side_angstrom": 10.586, "positions_angstrom": {"O": [[7.31, 1.87, 3.44], [8.11, 5.37, 6.4], [2.88, 3.68, 9.37], [0.68, 6.45, 10.1], [3.55, 5.93, 0.25], [8.96, 7.74, 5.96], [10.37, 6.23, 2.14], [6.06, 4.13, 5.09], [4.65, 7.27, 2.83], [2.24, 5.27, 2.9], [8.94, 0.17, 2.32], [7.81, 3.15, 8.7], [1.41, 7.82, 6.28], [4.59, 7.39, 8.72], [3.48, 9.44, 7.92], [5.53, 6.54, 6.43], [8.84, 2.85, 6.24], [8.69, 0.04, 5.28], [1.92, 10.35, 6.06], [4.6, 3.99, 3.13], [3.82, 9.13, 0.28], [8.3, 7.37, 1.97], [8.3, 0.58, 8.13], [5.05, 3.71, 10.46], [9.91, 8.83, 0.54], [6.42, 5.39, 1.41], [0.16, 0.98, 6.92], [1.54, 8.64, 9.28], [4.02, 8.77, 5.4], [6.84, 8.94, 7.73], [8.78, 5.25, 0.05], [3.56, 1.77, 5.02], [5.68, 10.55, 5.04], [4.94, 3.62, 7.81], [5.04, 0.76, 10.52], [6.88, 6.84, 3.96], [10.45, 0.62, 9.61], [10.47, 3.14, 9.64], [5.1, 0.91, 2.57], [9.04, 4.7, 3.86], [0.35, 0.4, 4.1], [1.29, 4.15, 0.83], [0.85, 3.41, 7.13], [10.36, 5.53, 7.74], [10.3, 9.32, 7.72], [3.31, 6.26, 5.13], [2.52, 6.02, 8.11], [6.38, 1.98, 6.15], [8.94, 7.55, 9.09], [1.3, 0.23, 1.38], [5.34, 0.5, 7.94], [3.14, 9.86, 2.99], [0.41, 3.09, 4.54], [10.55, 8.33, 3.94], [1.67, 7.98, 1.98], [6.21, 7.79, 10.58], [0.41, 5.84, 4.68], [10.25, 2.52, 2.14], [2.87, 1.52, 7.51], [2.5, 1.02, 9.9], [2.81, 2.32, 1.55], [6.58, 5.45, 8.71], [6.42, 9.23, 2.29], [7.27, 10.09, 10.36], [7.53, 2.33, 0.73]], "Ta": [[6.36, 7.24, 1.74], [9.57, 6.83, 0.5]], "Zr": [[1.6, 1.91, 5.78], [10.48, 9.57, 5.66], [7.38, 6.97, 7.44], [10.02, 4.49, 5.96], [5.46, 2.32, 4.23], [3.46, 4.22, 1.47], [3.56, 7.49, 6.91], [4.88, 9.33, 3.58], [8.96, 9.68, 9.44], [0.09, 9.65, 2.33], [9.26, 1.65, 3.85], [1.58, 10.51, 8.35], [0.4, 7.4, 8.01], [3.44, 0.39, 1.3], [2.49, 7.64, 0.23], [0.33, 4.39, 2.79], [5.18, 5.77, 4.43], [8.91, 6.73, 4.0], [6.86, 3.8, 6.99], [7.13, 0.15, 6.57], [1.84, 7.0, 3.94], [9.55, 2.14, 8.14], [3.98, 0.1, 6.31], [6.95, 0.63, 1.56], [4.23, 2.07, 9.06], [7.14, 4.04, 10.51], [0.87, 2.07, 0.53], [5.36, 9.36, 9.41], [1.17, 4.59, 9.1], [4.45, 5.29, 9.01]]}}, "density": {"method": "The volume that VASP's r²SCAN+rVV10 gave after the learned potential's quench.", "known_error": "It was 4% from the measured density (root mean square) in 45 oxide glasses and dense films.", "g_per_cm3": 5.79}, "thermal_conductivity": {"method": "Calculated by the harmonic theory of Allen and Feldman, in r²SCAN+rVV10 without spin, by our plane-wave PAW DFT code. That relaxed the cell's atoms again at its volume, to 0.003 eV/Å, and found its force constants by perturbation theory, at 500 eV and Γ. They were interpolated to 4×4×4 wavevectors, with the long-ranged forces of the Born charges. A mode's diffusivity sums its couplings to the others by the heat flux, and we gave that sum's delta function a Gaussian's standard deviation of 1.2 meV, which is four spacings of the lower half of the modes. The modes have Bose–Einstein statistics, and the structure is frozen at every temperature. Anharmonicity, the long free paths of sound waves, any electrons' heat and a film's interfaces are left out.", "known_error": "It usually reads low, and it failed its check on films. For about 55 bulk oxide glasses at room temperature, it gave a median 0.8 of the measured value, and 0.65 to 1.1 for eight in ten. About a quarter of those were measured as diffusivities, which we multiplied by our own heat capacities. For 19 oxide and nitride films the median was 0.8 too, but that range was 0.5 to 1.6, and it predicted the changes between one laboratory's films no better than assuming none. In–Zn and In–Ga–Zn oxides read 0.45 to 0.75, and no oxide of Hf or Zr could be checked. Other temperatures are nearly unchecked, and the cold values can be much lower still, as Si₃N₄'s was at 100 K.", "at_300_k_w_per_m_k": 1.07, "along_x_y_and_z_at_300_k_w_per_m_k": [1.01, 1.18, 1.01], "by_temperature_w_per_m_k": {"100 K": 0.502, "150 K": 0.725, "200 K": 0.882, "250 K": 0.992, "300 K": 1.07, "400 K": 1.16, "500 K": 1.21, "600 K": 1.24}}, "dielectric_response": {"method": "Perturbation theory in r²SCAN+rVV10 by our DFT code, on a shifted 2×2×2 mesh, with the ions' part from the harmonic modes at Γ. One soft mode can dominate that part in a cell.", "known_error": "These weren't themselves checked against measurements. In 356 oxide cells both constants were a median 2% above those of a method in VASP, whose static constant erred by about 25% against measured oxides. That one was 1.6 to 1.8 times too high for five of nine films with much La or Zr, and only 0.4 to 0.6 of the four highest measured constants, those of Nb₂O₅, SrTa₂O₆, LaLuO₃ and a bismuth borate.", "electronic_dielectric_constant": 4.84, "static_dielectric_constant": 27.0, "mean_born_charges_e": {"O": -2.6, "Ta": 6.13, "Zr": 5.23}}, "notes_on_the_results": {"remarks": ["2 of the 6 melts showed Bragg peaks at first, and ended amorphous only when cooled again, faster."]}, "run_times": ["r²SCAN+rVV10 relaxation, perturbation theory with a field and Allen–Feldman sums in our DFT code (97 atoms): 512 s on 16 vCPUs (AMD EPYC)."]}